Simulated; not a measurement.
{"formula": "TlAg2AlF6", "space_group": "R-3", "property": "Bader charges", "method": {"name": "r²SCAN, with Bader's analysis of the density", "program": "our DFT code", "known_error": "In our tests on over 100 crystals, our DFT code's and VASP's mean charges of an element differed by 0.01 e in the median, and by about 0.3 e at most, in perchlorates, where our DFT code's match a calculation with all the electrons."}, "notes": ["A Bader charge is not an oxidation state: in a salt it's usually smaller, and in an alloy it also counts how the atoms share the space.", "Our own script averages the atoms' charges, and gives any maximum of the density on a bond between two like atoms of a non-metal or metalloid to those atoms.", "The values leave out spin–orbit coupling.", "The remaining notes are on the crystal's structure and ground state.", "r²SCAN puts Cu's and Ag's filled d levels too high, so such a compound's gap is typically 1 to 2 eV too narrow, and can close.", "With spin–orbit coupling a gap in r²SCAN is usually too narrow, so it needn't be nearer the real one than the gap without."], "values": {"mean_charges_e": {"Tl": 0.9, "Ag": 0.78, "Al": 2.63, "F": -0.85}, "mean_basin_volumes_Å3": {"Tl": 26.2, "Ag": 20.0, "Al": 3.0, "F": 13.0}}, "structure": {"cell": {"a": 6.129, "c": 13.572}, "sites": [["Tl", "3a", 0, 0, 0], ["Ag", "6c", 0, 0, 0.2551], ["Al", "3b", 0, 0, 0.5], ["F", "18f", 0.0113, 0.247, 0.423]], "relaxed_in": "r²SCAN", "starting_structure": "a calculated one from the Alexandria database"}, "ground_state": {"method": "r²SCAN", "program": "our DFT code", "energy_above_hull_meV_per_atom": 27, "magnetic_order": "none"}, "run_times": {"this_property": ["Our DFT code, r²SCAN single point with Bader charges (10 atoms, 7×7×7 k-mesh): 14 s on 4 vCPUs (Intel Xeon)."]}}